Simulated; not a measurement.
{"formula": "FeSi4As4", "space_group": "P1", "property": "large polarons", "method": {"name": "r²SCAN, by Fröhlich's model and Feynman's solution of it, from the band masses, the Born charges and the vibrations at Γ", "program": "dft", "known_error": "In our tests on six simple semiconductors and halides, the electrons' coupling lay within 20% of the value that follows from measurements in five (listed by Devreese, arXiv:cond-mat/0004497) and was half of it in CuCl (whose measured phonon we took from memory), and holes, edges of d or f bands and compounds of Pb, Bi or Po weren't tested."}, "notes": ["Spin–orbit coupling is left out. Where an edge is made of the levels of As, other than s levels, it can change that carrier's mass severalfold, and the other values change with the mass.", "Masses are in electron masses, at the polar phonons' energy from each band edge, and α is the Fröhlich coupling. The model leaves out short-range forces, which can trap a carrier whatever its α.", "Here k is in the reciprocal vectors of the cell that is given.", "The remaining notes are on the crystal's structure and ground state.", "r²SCAN puts the magnetic metals Cr, Fe and Co too low in energy beside many of their compounds, so one that has been made can seem unstable, most of all where that element is among its competing phases.", "The gap in r²SCAN is typically 20 to 30% too narrow, by our tests."], "caution": "Some of these results are doubtful; see the notes after them.", "values": {"electron_frohlich_coupling": null, "electron_polaron_binding_meV": null, "electron_polaron_mass_m_e": null, "hole_frohlich_coupling": null, "hole_polaron_binding_meV": null, "hole_polaron_mass_m_e": null, "mean_longitudinal_polar_phonon_meV": 45}, "structure": {"cell": {"a": 5.073, "b": 5.781, "c": 6.3, "alpha": 85.16, "beta": 68.42, "gamma": 70.17}, "sites": [["Fe", "1a", 0, 0, 0], ["Si", "1a", 0.2402, 0.3536, 0.4351], ["Si", "1a", 0.3345, 0.6206, 0.8926], ["Si", "1a", 0.6936, 0.7943, 0.2132], ["Si", "1a", 0.8551, 0.98, 0.7082], ["As", "1a", 0.1617, 0.0223, 0.3142], ["As", "1a", 0.3335, 0.2321, 0.7744], ["As", "1a", 0.6372, 0.4163, 0.1194], ["As", "1a", 0.7621, 0.6573, 0.5694]], "relaxed_in": "r²SCAN", "starting_structure": "a calculated one from the Alexandria database"}, "ground_state": {"method": "r²SCAN", "program": "dft", "energy_above_hull_meV_per_atom": 82, "magnetic_order": "none"}, "notes_on_the_results": {"notes": ["ε∞ is 16.12 and ε₀ is 19.2, and 1/ε∞ − 1/ε₀, as a mean over directions, is 0.00988. The longitudinal polar modes that screen most lie between 34 and 54 meV.", "Electrons, at a point near k = (0.07, 0.41, 0.51): the conductivity mass is 0.53, and α uses ⟨√m⟩² = 0.74. Summed over the polar modes, α is 0.15, and with a mean phonon of 45 meV the length √(ħ/2mω) is 10.7 Å. The polaron is bound by 6.8 meV, and its mass is 0.55. With the band's anisotropy, the coupling is taken to add to the polaron's mass as α = 0.20 would in a round band. By direction and band, the masses run from about 0.25 to 3.6 or more, so one mass stands for them only roughly. None of these numbers for the electrons counts as a value, since in r²SCAN another valley at a point near k = (0.03, 0.01, −0.42), or a flat stretch of the band, lies within 0.05 eV of their edge, and the model leaves that out.", "Holes, at Γ: the conductivity mass is 2.2, and α uses ⟨√m⟩² = 2.6. Summed over the polar modes, α is 0.28, and with a mean phonon of 45 meV the length √(ħ/2mω) is 5.7 Å. That is only a few atomic spacings, so the model's values are rough. The polaron is bound by 12.7 meV, and its mass is 2.3. With the band's anisotropy, the coupling is taken to add to the polaron's mass as α = 0.34 would in a round band. By direction and band, the masses run from about 1.0 to 6.4 or more, so one mass stands for them only roughly. None of these numbers for the holes counts as a value, since in r²SCAN another valley at a point near k = (0.52, 0.43, −0.05), or a flat stretch of the band, lies within 0.05 eV of their edge, and the model leaves that out.", "With so narrow a calculated gap, ε∞ and a light band's mass can be far off, and the polarons' values with them."]}, "run_times": {"this_property": ["r²SCAN DFPT Γ-point phonons, permittivity and Born charges with their ground state (9 atoms, 150 k-points, further k-points of its own for the field's response): 55 s on 16 vCPUs (AMD EPYC).", "r²SCAN single point with band energies, 2 runs (9 atoms, 75 k-points): 11 s (bands at 189 k-points) and 18 s (bands at 393 k-points) on 16 vCPUs (Intel Xeon).", "r²SCAN single point with band energies, 7 runs (9 atoms, 75 k-points): from 6 s (bands at 1 k-point) to 9 s (bands at 60 k-points) on 4 vCPUs (AMD EPYC), summing to 57 s.", "Together these used 26 vCPU-minutes."]}}